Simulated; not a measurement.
{"formula": "KCuS", "space_group": "Pnma", "property": "point defect", "of": {"defect": "interstitial H"}, "method": {"name": "HSE06 supercell at one k-point, with the atoms held where r²SCAN+rVV10 left them after a search in PBEsol, and corrected for its size", "program": "VASP 6.6.1, with our DFT code for the band gap and the permittivities, and pydefect 0.10.1 for the correction", "known_error": "Hydrogen's levels were 0.09 eV from measured ones on average in eight semiconductors."}, "notes": ["Charges from +1 to −1 were calculated, in a supercell of 48 atoms whose images lie 12.1 Å apart. There, at one mean-value k-point, away from Γ, VASP relaxed eleven defect structures with PBEsol, and then, with r²SCAN+rVV10, the best at each charge that the defect held. A relaxation stops, often at its first step in the second functional, once it is predicted to gain under 4 meV more in the first or 8 meV in the second, and that gain is counted. One that runs out of steps may have up to 50 meV left. The size correction (after Kumagai and Oba) uses a static permittivity of 5.1 to 6.7 by axis.", "Only its likeliest places were calculated, so a lower one may have been missed. Only the nearest neighbours are listed, so longer bonds may be left out.", "The remaining notes are on the crystal's structure and ground state.", "A real form can lie above another if it is made at high pressure or temperature. DFT can also misrank two forms, as r²SCAN puts rutile above anatase, and hcp Co above bcc.", "r²SCAN+rVV10 puts Cu's and Ag's filled d levels too high, so such a compound's gap is typically 0.6 to 1.1 eV too narrow, and can close."], "caution": "Some of these results are doubtful; see the notes after them.", "structure": {"cell": {"a": 10.629, "b": 5.224, "c": 6.179}, "sites": [["K", "4c", 0.1556, 0.25, 0.4791], ["Cu", "4a", 0, 0, 0], ["S", "4c", 0.4114, 0.25, 0.7278]], "relaxed_in": "r²SCAN+rVV10", "starting_structure": "a calculated one from the Materials Project"}, "values": {"host_band_gap_eV": 2.94, "stable_charges": [1, 0, -1], "transition_levels": [{"charges": "+1/0", "above_valence_band_eV": 1.22, "below_conduction_band_eV": 1.72}, {"charges": "0/-1", "above_valence_band_eV": 1.75, "below_conduction_band_eV": 1.19}]}, "ground_state": {"method": "r²SCAN+rVV10", "program": "our DFT code", "energy_above_hull_meV_per_atom": 24, "magnetic_order": "none"}, "notes_on_the_results": {"notes": ["VASP then ran HSE06 on three of the defect's structures and on the perfect cell, with the atoms held. Those are the states that were stable in r²SCAN or might become so, and the hybrid hasn't tested any other charge. The valence-band top is the perfect cell's highest level, moved by r²SCAN's step from its k-point to the true top, and the gap of 2.9 eV is HSE06's by our DFT code.", "As the Fermi level rises through the gap, the defect's charge goes from +1 to 0, then −1. (+1/0) lies 1.22 eV above the valence-band top and 1.72 eV below the conduction-band bottom. (0/−1) lies 1.75 eV above the valence-band top and 1.19 eV below the conduction-band bottom.", "Counting from the valence-band top, the study from r²SCAN+rVV10's energies, in the same gap, has (+1/0) at 0.86 eV; (0/−1) at 1.81 eV.", "At a charge of +1, it has 1 S at 1.35 Å, and one K atom has moved 1.2 Å away from it. At a charge of 0, with one unpaired electron and 69% of the atoms' spin on two Cu and one H, it has 2 Cu at 1.66 Å. At a charge of −1, it has 2 Cu at 1.76 Å.", "HSE06 often makes so wide a gap too narrow, by a few tenths of an eV or, in the widest, by over 2 eV, so levels may lie further from one edge or both than is given, and one just inside the true gap may be missed.", "The remaining notes are on the crystal's structure and ground state.", "Another structure of this formula, one from Alexandria in space group Cmcm, lies 12 meV per atom below the crystal."]}, "run_times": {"this_property": ["Our DFT code, r²SCAN single point, 2 runs (12 atoms): 11 s (36 k-points) and 14 s (108 k-points) on 4 vCPUs (AMD EPYC).", "Our DFT code, r²SCAN single point with band energies (12 atoms, 36 k-points, bands at 67 k-points): 7 s on 16 vCPUs (AMD EPYC).", "Our DFT code, r²SCAN single point with band energies (12 atoms, 36 k-points, bands at 15 k-points): 12 s on 4 vCPUs (AMD EPYC).", "Our DFT code, HSE06 single point with band energies (12 atoms, 32 k-points, bands at 1 k-point): 89 s on 16 vCPUs (AMD EPYC).", "Our DFT code, r²SCAN single point with band energies (12 atoms, 64 k-points, bands at 4 k-points): 13 s on 4 vCPUs (AMD EPYC).", "Our DFT code, r²SCAN DFPT Γ-point phonons, permittivity and Born charges with their ground state (12 atoms, 48 k-points, further k-points of its own for the field's response): 76 s on 16 vCPUs (AMD EPYC).", "pydefect, finite-size charge corrections, 13 runs: 2 s each on 4 vCPUs, summing to 26 s.", "Its runs, timed or not, include those on the perfect crystal, and the semilocal search for the defect's structures."]}}